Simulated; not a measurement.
{"formula": "Ti9O2N4", "space_group": "P-3c1", "property": "surface energy and work function", "of": {"face": "(0 0 0 1)", "terminations": ["N, with 3 Ti at 1.10 Å and N at 2.20 Å beneath it as cut", "O, with 3 Ti at 1.14 Å beneath it as cut"]}, "method": {"name": "r²SCAN on a slab", "program": "dft", "known_error": "In our r²SCAN tests, work functions were 0.2 eV too low on average and up to 0.7 (37 faces of 16 crystals), and five elements' mean surface energies within 21% of measurement; compounds' are untested."}, "notes": ["The surface stress is rough: in our test on one face of a metal, it went from 0.8 to 1.9 N/m with the mesh and the thickness.", "The cut breaks 38.9 Ti–Ti (2.95 to 2.99 Å), 13.0 Ti–N (2.13 Å) and 13.0 Ti–O (2.14 Å) bonds per nm², for the two new faces together.", "The slab's two sides differ, so its energy and stress are their means, and any pair of numbers is in the order of the terminations.", "The slab is bare and stoichiometric. A learned potential (PET-OMat) chose its cut and starting positions, from which r²SCAN relaxed it, with its middle held. A reconstruction may have been missed, and no other thickness was tried."], "values": {"mean_surface_energy_J_per_m2": 2.64, "work_function_eV": [4.74, 4.42], "mean_tensile_surface_stress_averaged_over_directions_N_per_m": 0.4, "outer_atoms_move_out_from_slab_middle_A": [{"N": -0.23}, {"O": -0.23}]}, "structure": {"cell": {"a": 5.17, "c": 14.412}, "sites": [["Ti", "6f", 0.3314, 0, 0.25], ["Ti", "12g", 0.0089, 0.3448, 0.5825], ["O", "4c", 0, 0, 0.1615], ["N", "4d", "1/3", "2/3", 0.1736], ["N", "4d", "1/3", "2/3", 0.4935]], "relaxed_in": "r²SCAN", "starting_structure": "a calculated one from the Alexandria database", "slab": {"atoms": 30, "thickness_A": 14.4, "surface_cell": {"a": 5.17, "b": 5.17, "gamma": 120.0}}}, "ground_state": {"method": "r²SCAN", "program": "dft", "energy_above_hull_meV_per_atom": 42, "magnetic_order": "none"}, "notes_on_the_results": {"notes": ["Another cut of this face gives 2.66 J/m², as the mean of its two sides."]}, "run_times": {"this_property": ["The learned potential PET-OMat, first guess at the structure, which DFT may not use (30 atoms): 10 s on 4 vCPUs (Intel Xeon).", "The learned potential PET-OMat, screening and relaxations of candidate slabs, 4 runs: from 50 s (at most 112 atoms, 1 face) to 3.4 min (at most 200 atoms, 8 faces) on 16 vCPUs, summing to 8.7 min.", "r²SCAN relaxation in a fixed cell, 2 runs (150 atoms, 15 k-points, cell with vacuum): 13 s (8 steps) and 15 s (10 steps) on one H100 GPU.", "r²SCAN single point, 2 runs: 5.2 min (30 atoms, 812 k-points) and 6.6 min (150 atoms, 28 k-points, cell with vacuum) on 16 vCPUs.", "r²SCAN single point (150 atoms, 28 k-points, cell with vacuum): 10 s on one H100 GPU.", "r²SCAN relaxation in a fixed cell, 5 runs (cell with vacuum): from 21 s (30 atoms, 49 k-points, 7 steps) to 6.3 min (150 atoms, 15 k-points, 7 steps) on 16 vCPUs, summing to 18 min.", "r²SCAN single point, 7 runs: from 21 s (30 atoms, 605 k-points) to 3.9 min (90 atoms, 44 k-points, cell with vacuum) on 16 vCPUs, summing to 16 min.", "r²SCAN single point (30 atoms, 660 k-points): 6 s on one H100 GPU.", "Together these used 15 vCPU-hours and 44 s of an H100.", "These runs were for 7 cuts of its faces together."]}}